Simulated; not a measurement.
{"material": "amorphous Ta₀.₆Pr₀.₄O₂.₁ on 4H-SiC", "family": "amorphous insulators on GaN and silicon carbide", "design": {"channel": "4H-SiC", "host": "Ta", "guest": "Pr", "share": 0.4, "nitrogen": 0}, "what": "one periodic stack of amorphous Ta₀.₆Pr₀.₄O₂.₁ and 4H-SiC(0001), with two interfaces", "formula": "Pr12Ta18C120H24O75Si120", "method": "Quenched from the melt with the learned potential PET-MAD, and partly relaxed in r²SCAN (our DFT code) with the channel's inner planes held. The barriers use this stack's line-up, HSE06 edges for the channel, and dielectric-dependent PBE0 edges for the vibrating glass. The channel is two mirrored halves, whose backs are capped with hydrogen and face each other across a gap.", "check_against_measurements": {"summary": "Barriers for holes were compared with 18 photoemission values from three groups, mostly of simple oxides on GaN. A change of insulator within one group's values was 0.63 eV off, against 1.03 eV for predicting no change, but among the metal oxides alone it was hardly better than predicting no change. Barriers for electrons failed the same check (1.6 eV off, no better than no change), and oxynitrides, the interface's own dipole and the other properties are unchecked.", "properties": {"barrier for holes": {"bar": "missed, with an error in a change of 0.63 eV, where 0.5 was allowed and predicting no change gives 1.03", "least_change_taken_as_resolved": "0.65 eV"}}, "failed": {"barrier for electrons": "an error in a change of 1.63 eV, against a bar of 0.50 and 1.60 for predicting no change"}}, "caveats": ["The learned potential treated Pr as La. DFT has Pr with its 4f shell in the core, so the edges leave out any 4f levels.", "The hybrid's gaps of these glasses can miss those of real films by about 2 eV either way. Silica's is 9.9 eV against a measured 8.9 (Afanas'ev and Stesmans, 2000), and MgO's barriers on GaN are 2.3 eV for holes and 0.1 for electrons, against a measured 1.2 and 2.8 (Supardan and colleagues, 2019)."], "caution": "Some of these results are doubtful; see the notes after them.", "quench_ps": 14.1, "barriers_ev": {"electrons": 0.758, "holes": 1.97}, "r2scan_gap_at_one_k_point_ev": 1.999, "largest_force_left_ev_angstrom": 0.099, "structure_from_learned_potential": {"lattice_angstrom": [[9.228, 5.328, 0.0], [-9.228, 5.328, 0.0], [0.0, 0.0, 44.597]], "sites_fractional": [["Si", 0.9972, 0.5016, 0.6142], ["Si", 0.162, 0.8319, 0.6152], ["Si", 0.9987, 0.0005, 0.6136], ["Si", 0.1683, 0.3415, 0.6142], ["Si", 0.3332, 0.6685, 0.6133], ["Si", 0.3359, 0.1673, 0.6151], ["Si", 0.4994, 0.5031, 0.614], ["Si", 0.6676, 0.8373, 0.6134], ["Si", 0.502, 0.0031, 0.6145], ["Si", 0.6679, 0.3372, 0.6151], ["Si", 0.8317, 0.6699, 0.6144], ["Si", 0.8347, 0.1724, 0.6145], ["C", 0.1644, 0.6675, 0.6007], ["C", 0.3321, 0.9986, 0.6014], ["C", 0.168, 0.17, 0.6021], ["C", 0.334, 0.503, 0.5994], ["C", 0.5003, 0.8364, 0.6003], ["C", 0.5007, 0.3346, 0.6009], ["C", 0.6668, 0.6702, 0.6001], ["C", 0.8348, 0.0051, 0.6004], ["C", 0.6672, 0.1704, 0.6005], ["C", 0.8319, 0.5027, 0.6007], ["C", 0.9989, 0.835, 0.5999], ["C", 0.9996, 0.3367, 0.6001], ["Si", 0.1659, 0.6667, 0.5581], ["Si", 0.333, 0.9995, 0.5584], ["Si", 0.1671, 0.1673, 0.5585], ["Si", 0.3334, 0.5004, 0.5576], ["Si", 0.5, 0.8339, 0.5579], ["Si", 0.5002, 0.3332, 0.5583], ["Si", 0.6668, 0.6673, 0.5579], ["Si", 0.8337, 0.001, 0.5579], ["Si", 0.6667, 0.1675, 0.5581], ["Si", 0.8328, 0.5002, 0.5581], ["Si", 0.9998, 0.8335, 0.5578], ["Si", 0.9998, 0.3339, 0.5579], ["C", 0.1667, 0.5, 0.544], ["C", 0.3333, 0.8333, 0.544], ["C", 0.1667, 1.0, 0.544], ["C", 0.3333, 0.3333, 0.544], ["C", 0.5, 0.6667, 0.544], ["C", 0.5, 0.1667, 0.544], ["C", 0.6667, 0.5, 0.544], ["C", 0.8333, 0.8333, 0.544], ["C", 0.6667, 1.0, 0.544], ["C", 0.8333, 0.3333, 0.544], ["C", 0.0, 0.6667, 0.544], ["C", 0.0, 0.1667, 0.544], ["Si", 0.1667, 0.5, 0.5016], ["Si", 0.3333, 0.8333, 0.5016], ["Si", 0.1667, 1.0, 0.5016], ["Si", 0.3333, 0.3333, 0.5016], ["Si", 0.5, 0.6667, 0.5016], ["Si", 0.5, 0.1667, 0.5016], ["Si", 0.6667, 0.5, 0.5016], ["Si", 0.8333, 0.8333, 0.5016], ["Si", 0.6667, 1.0, 0.5016], ["Si", 0.8333, 0.3333, 0.5016], ["Si", 0.0, 0.6667, 0.5016], ["Si", 0.0, 0.1667, 0.5016], ["C", 0.1667, 0.6667, 0.4874], ["C", 0.3333, 0.0, 0.4874], ["C", 0.1667, 0.1667, 0.4874], ["C", 0.3333, 0.5, 0.4874], ["C", 0.5, 0.8333, 0.4874], ["C", 0.5, 0.3333, 0.4874], ["C", 0.6667, 0.6667, 0.4874], ["C", 0.8333, 0.0, 0.4874], ["C", 0.6667, 0.1667, 0.4874], ["C", 0.8333, 0.5, 0.4874], ["C", 0.0, 0.8333, 0.4874], ["C", 0.0, 0.3333, 0.4874], ["Si", 0.1667, 0.6667, 0.4451], ["Si", 0.3333, 0.0, 0.4451], ["Si", 0.1667, 0.1667, 0.4451], ["Si", 0.3333, 0.5, 0.4451], ["Si", 0.5, 0.8333, 0.4451], ["Si", 0.5, 0.3333, 0.4451], ["Si", 0.6667, 0.6667, 0.4451], ["Si", 0.8333, 0.0, 0.4451], ["Si", 0.6667, 0.1667, 0.4451], ["Si", 0.8333, 0.5, 0.4451], ["Si", 0.0, 0.8333, 0.4451], ["Si", 0.0, 0.3333, 0.4451], ["C", 1.0, 0.5, 0.4311], ["C", 0.1667, 0.8333, 0.4311], ["C", 0.0, 0.0, 0.4311], ["C", 0.1667, 0.3333, 0.4311], ["C", 0.3333, 0.6667, 0.4311], ["C", 0.3333, 0.1667, 0.4311], ["C", 0.5, 0.5, 0.4311], ["C", 0.6667, 0.8333, 0.4311], ["C", 0.5, 1.0, 0.4311], ["C", 0.6667, 0.3333, 0.4311], ["C", 0.8333, 0.6667, 0.4311], ["C", 0.8333, 0.1667, 0.4311], ["Si", 1.0, 0.5, 0.3887], ["Si", 0.1667, 0.8333, 0.3887], ["Si", 0.0, 0.0, 0.3887], ["Si", 0.1667, 0.3333, 0.3887], ["Si", 0.3333, 0.6667, 0.3887], ["Si", 0.3333, 0.1667, 0.3887], ["Si", 0.5, 0.5, 0.3887], ["Si", 0.6667, 0.8333, 0.3887], ["Si", 0.5, 1.0, 0.3887], ["Si", 0.6667, 0.3333, 0.3887], ["Si", 0.8333, 0.6667, 0.3887], ["Si", 0.8333, 0.1667, 0.3887], ["C", 0.1667, 0.6667, 0.3745], ["C", 0.3333, 0.0, 0.3745], ["C", 0.1667, 0.1667, 0.3745], ["C", 0.3333, 0.5, 0.3745], ["C", 0.5, 0.8333, 0.3745], ["C", 0.5, 0.3333, 0.3745], ["C", 0.6667, 0.6667, 0.3745], ["C", 0.8333, 0.0, 0.3745], ["C", 0.6667, 0.1667, 0.3745], ["C", 0.8333, 0.5, 0.3745], ["C", 0.0, 0.8333, 0.3745], ["C", 0.0, 0.3333, 0.3745], ["H", 0.1667, 0.6667, 0.3505], ["H", 0.3333, 0.0, 0.3505], ["H", 0.1667, 0.1667, 0.3505], ["H", 0.3333, 0.5, 0.3505], ["H", 0.5, 0.8333, 0.3505], ["H", 0.5, 0.3333, 0.3505], ["H", 0.6667, 0.6667, 0.3505], ["H", 0.8333, 0.0, 0.3505], ["H", 0.6667, 0.1667, 0.3505], ["H", 0.8333, 0.5, 0.3505], ["H", 0.0, 0.8333, 0.3505], ["H", 0.0, 0.3333, 0.3505], ["Si", 0.0004, 0.5001, 0.001], ["Si", 0.1649, 0.8322, 0.0022], ["Si", 0.999, 0.0, 0.9989], ["Si", 0.1687, 0.3333, 0.9962], ["Si", 0.3322, 0.6693, 0.999], ["Si", 0.3335, 0.1658, 0.0002], ["Si", 0.4996, 0.4999, 0.0004], ["Si", 0.6704, 0.8361, 0.9994], ["Si", 0.5006, 0.0028, 0.0014], ["Si", 0.6656, 0.3358, 0.9998], ["Si", 0.8341, 0.6672, 0.0018], ["Si", 0.8332, 0.1681, 0.998], ["C", 0.1664, 0.6664, 0.0149], ["C", 0.3323, 0.9987, 0.0149], ["C", 0.1656, 0.1671, 0.0128], ["C", 0.3324, 0.5013, 0.0124], ["C", 0.5016, 0.8343, 0.0132], ["C", 0.4997, 0.3339, 0.0144], ["C", 0.667, 0.6676, 0.014], ["C", 0.8345, 0.0025, 0.0135], ["C", 0.6676, 0.1696, 0.0135], ["C", 0.8334, 0.5001, 0.0145], ["C", 0.9996, 0.8348, 0.0145], ["C", 0.0021, 0.3334, 0.0125], ["Si", 0.1668, 0.6664, 0.0569], ["Si", 0.3331, 0.9999, 0.0569], ["Si", 0.166, 0.1671, 0.0557], ["Si", 0.3325, 0.4998, 0.0557], ["Si", 0.5004, 0.8332, 0.0562], ["Si", 0.4999, 0.3334, 0.0565], ["Si", 0.6666, 0.6669, 0.0566], ["Si", 0.8338, 0.0009, 0.056], ["Si", 0.6671, 0.1674, 0.0562], ["Si", 0.8331, 0.4997, 0.0568], ["Si", 1.0, 0.8341, 0.0568], ["Si", 0.0008, 0.3329, 0.0556], ["C", 0.1667, 0.5, 0.0705], ["C", 0.3333, 0.8333, 0.0705], ["C", 0.1667, 1.0, 0.0705], ["C", 0.3333, 0.3333, 0.0705], ["C", 0.5, 0.6667, 0.0705], ["C", 0.5, 0.1667, 0.0705], ["C", 0.6667, 0.5, 0.0705], ["C", 0.8333, 0.8333, 0.0705], ["C", 0.6667, 1.0, 0.0705], ["C", 0.8333, 0.3333, 0.0705], ["C", 0.0, 0.6667, 0.0705], ["C", 0.0, 0.1667, 0.0705], ["Si", 0.1667, 0.5, 0.1129], ["Si", 0.3333, 0.8333, 0.1129], ["Si", 0.1667, 1.0, 0.1129], ["Si", 0.3333, 0.3333, 0.1129], ["Si", 0.5, 0.6667, 0.1129], ["Si", 0.5, 0.1667, 0.1129], ["Si", 0.6667, 0.5, 0.1129], ["Si", 0.8333, 0.8333, 0.1129], ["Si", 0.6667, 1.0, 0.1129], ["Si", 0.8333, 0.3333, 0.1129], ["Si", 0.0, 0.6667, 0.1129], ["Si", 0.0, 0.1667, 0.1129], ["C", 0.1667, 0.6667, 0.1271], ["C", 0.3333, 0.0, 0.1271], ["C", 0.1667, 0.1667, 0.1271], ["C", 0.3333, 0.5, 0.1271], ["C", 0.5, 0.8333, 0.1271], ["C", 0.5, 0.3333, 0.1271], ["C", 0.6667, 0.6667, 0.1271], ["C", 0.8333, 0.0, 0.1271], ["C", 0.6667, 0.1667, 0.1271], ["C", 0.8333, 0.5, 0.1271], ["C", 0.0, 0.8333, 0.1271], ["C", 0.0, 0.3333, 0.1271], ["Si", 0.1667, 0.6667, 0.1694], ["Si", 0.3333, 0.0, 0.1694], ["Si", 0.1667, 0.1667, 0.1694], ["Si", 0.3333, 0.5, 0.1694], ["Si", 0.5, 0.8333, 0.1694], ["Si", 0.5, 0.3333, 0.1694], ["Si", 0.6667, 0.6667, 0.1694], ["Si", 0.8333, 0.0, 0.1694], ["Si", 0.6667, 0.1667, 0.1694], ["Si", 0.8333, 0.5, 0.1694], ["Si", 0.0, 0.8333, 0.1694], ["Si", 0.0, 0.3333, 0.1694], ["C", 1.0, 0.5, 0.1834], ["C", 0.1667, 0.8333, 0.1834], ["C", 0.0, 0.0, 0.1834], ["C", 0.1667, 0.3333, 0.1834], ["C", 0.3333, 0.6667, 0.1834], ["C", 0.3333, 0.1667, 0.1834], ["C", 0.5, 0.5, 0.1834], ["C", 0.6667, 0.8333, 0.1834], ["C", 0.5, 1.0, 0.1834], ["C", 0.6667, 0.3333, 0.1834], ["C", 0.8333, 0.6667, 0.1834], ["C", 0.8333, 0.1667, 0.1834], ["Si", 1.0, 0.5, 0.2258], ["Si", 0.1667, 0.8333, 0.2258], ["Si", 0.0, 0.0, 0.2258], ["Si", 0.1667, 0.3333, 0.2258], ["Si", 0.3333, 0.6667, 0.2258], ["Si", 0.3333, 0.1667, 0.2258], ["Si", 0.5, 0.5, 0.2258], ["Si", 0.6667, 0.8333, 0.2258], ["Si", 0.5, 1.0, 0.2258], ["Si", 0.6667, 0.3333, 0.2258], ["Si", 0.8333, 0.6667, 0.2258], ["Si", 0.8333, 0.1667, 0.2258], ["C", 0.1667, 0.6667, 0.24], ["C", 0.3333, 0.0, 0.24], ["C", 0.1667, 0.1667, 0.24], ["C", 0.3333, 0.5, 0.24], ["C", 0.5, 0.8333, 0.24], ["C", 0.5, 0.3333, 0.24], ["C", 0.6667, 0.6667, 0.24], ["C", 0.8333, 0.0, 0.24], ["C", 0.6667, 0.1667, 0.24], ["C", 0.8333, 0.5, 0.24], ["C", 0.0, 0.8333, 0.24], ["C", 0.0, 0.3333, 0.24], ["H", 0.1667, 0.6667, 0.264], ["H", 0.3333, 0.0, 0.264], ["H", 0.1667, 0.1667, 0.264], ["H", 0.3333, 0.5, 0.264], ["H", 0.5, 0.8333, 0.264], ["H", 0.5, 0.3333, 0.264], ["H", 0.6667, 0.6667, 0.264], ["H", 0.8333, 0.0, 0.264], ["H", 0.6667, 0.1667, 0.264], ["H", 0.8333, 0.5, 0.264], ["H", 0.0, 0.8333, 0.264], ["H", 0.0, 0.3333, 0.264], ["Pr", 0.241, 0.5032, 0.9171], ["O", 0.8353, 0.6797, 0.6511], ["O", 0.6365, 0.0008, 0.7529], ["O", 0.1376, 0.8226, 0.6519], ["O", 0.0468, 0.6013, 0.847], ["Pr", 0.3644, 0.8009, 0.7413], ["O", 0.6802, 0.6623, 0.9167], ["O", 0.1591, 0.8198, 0.9646], ["O", 0.3235, 0.4906, 0.7015], ["Ta", 0.4785, 0.1547, 0.6824], ["O", 0.2621, 0.3321, 0.886], ["O", 0.6683, 0.3022, 0.7678], ["O", 0.0109, 0.8858, 0.7695], ["O", 0.1779, 0.3346, 0.9593], ["Ta", 0.7288, 0.1524, 0.7787], ["O", 0.9827, 0.8075, 0.9161], ["O", 0.014, 0.368, 0.6967], ["O", 0.3333, 0.4362, 0.8258], ["O", 0.1368, 0.15, 0.8127], ["O", 0.8049, 0.5769, 0.7862], ["O", 0.361, 0.9926, 0.7713], ["O", 0.8325, 0.4656, 0.715], ["O", 0.6787, 0.3397, 0.653], ["Ta", 0.2081, 0.5402, 0.681], ["O", 0.9991, 0.3903, 0.8956], ["O", 0.826, 0.1703, 0.9619], ["O", 0.4293, 0.3655, 0.7703], ["O", 0.8501, 0.0809, 0.7932], ["Ta", 0.4982, 0.5991, 0.8448], ["Pr", 0.2876, 0.1336, 0.7475], ["Ta", 0.9943, 0.7537, 0.7971], ["Ta", 0.3375, 0.8675, 0.9391], ["O", 0.4866, 0.0006, 0.9643], ["Ta", 0.8684, 0.4621, 0.761], ["O", 0.6799, 0.0589, 0.8812], ["Ta", 0.526, 0.8767, 0.8757], ["O", 0.8995, 0.2994, 0.7533], ["O", 0.1671, 0.3601, 0.6503], ["Pr", 0.0915, 0.1937, 0.6915], ["O", 0.8559, 0.9735, 0.9036], ["Pr", 0.2137, 0.148, 0.9241], ["O", 0.5184, 0.0159, 0.6517], ["Pr", 0.6064, 0.5609, 0.6933], ["O", 0.3057, 0.9782, 0.9117], ["O", 0.1206, 0.991, 0.7029], ["Pr", 0.6379, 0.3667, 0.8221], ["O", 0.39, 0.9077, 0.8553], ["Pr", 0.0945, 0.3181, 0.7869], ["O", 0.8371, 0.0291, 0.7015], ["Ta", 0.8263, 0.8464, 0.9331], ["Ta", 0.3963, 0.9486, 0.8103], ["O", 0.0949, 0.1776, 0.7441], ["O", 0.0158, 0.2735, 0.8413], ["O", 0.0521, 0.6317, 0.7692], ["O", 0.9987, 0.5136, 0.9639], ["Pr", 0.8256, 0.9166, 0.7472], ["Ta", 0.2533, 0.2353, 0.8467], ["O", 0.6683, 0.3507, 0.9629], ["Ta", 0.6262, 0.4744, 0.9343], ["O", 0.5918, 0.5115, 0.8582], ["O", 0.4788, 0.2993, 0.7055], ["Pr", 0.7657, 0.2409, 0.92], ["Ta", 0.6693, 0.9848, 0.6795], ["O", 0.9241, 0.7993, 0.8316], ["O", 0.4983, 0.3288, 0.9121], ["O", 0.1245, 0.0585, 0.8693], ["O", 0.5074, 0.4974, 0.9636], ["O", 0.3358, 0.1579, 0.9645], ["O", 0.1858, 0.8567, 0.816], ["O", 0.8814, 0.3771, 0.805], ["O", 0.3936, 0.6452, 0.8739], ["O", 0.5846, 0.6529, 0.8049], ["O", 0.5979, 0.1109, 0.8127], ["O", 0.1578, 0.6898, 0.9145], ["O", 0.398, 0.1941, 0.8377], ["O", 0.9896, 0.9844, 0.9618], ["O", 0.6348, 0.8192, 0.8506], ["O", 0.3775, 0.0116, 0.7088], ["O", 0.8419, 0.6694, 0.9643], ["O", 0.2975, 0.5508, 0.7658], ["Ta", 0.8439, 0.3573, 0.6823], ["O", 0.4676, 0.8324, 0.9161], ["O", 0.8518, 0.7591, 0.7064], ["Ta", 0.9525, 0.4038, 0.8543], ["O", 0.7596, 0.3362, 0.8624], ["O", 0.5337, 0.8428, 0.7021], ["O", 0.5023, 0.5068, 0.6497], ["Pr", 0.8927, 0.0077, 0.8462], ["Ta", 0.9858, 0.6464, 0.9363], ["O", 0.4232, 0.8065, 0.7975], ["O", 0.1911, 0.6688, 0.7052], ["O", 0.673, 0.8557, 0.65], ["Ta", 0.4696, 0.5536, 0.7715], ["O", 0.3218, 0.6831, 0.9624], ["O", 0.5947, 0.6685, 0.7414], ["O", 0.8204, 0.5035, 0.9169], ["O", 0.3258, 0.6664, 0.6496], ["O", 0.3488, 0.1583, 0.6518], ["Pr", 0.1306, 0.8331, 0.8692], ["O", 0.9852, 0.4935, 0.6515], ["Ta", 0.9978, 0.8433, 0.677], ["O", 0.8327, 0.1795, 0.6516], ["O", 0.6899, 0.8403, 0.9629], ["O", 0.6751, 0.1743, 0.6959], ["O", 0.9916, 0.9878, 0.6512]]}, "structure_after_r2scan": {"lattice_angstrom": [[9.228, 5.328, 0.0], [-9.228, 5.328, 0.0], [0.0, 0.0, 44.597]], "sites_fractional": [["Si", 0.9971, 0.499, 0.6142], ["Si", 0.1625, 0.8298, 0.6151], ["Si", 0.9991, 0.9991, 0.6141], ["Si", 0.1669, 0.3372, 0.6145], ["Si", 0.3325, 0.6651, 0.6139], ["Si", 0.3358, 0.1648, 0.6155], ["Si", 0.4993, 0.501, 0.6149], ["Si", 0.6673, 0.8344, 0.6136], ["Si", 0.5015, 0.9996, 0.6146], ["Si", 0.6668, 0.3349, 0.6151], ["Si", 0.8317, 0.6677, 0.6147], ["Si", 0.8339, 0.1697, 0.6144], ["C", 0.1645, 0.6654, 0.6009], ["C", 0.3323, 0.9967, 0.6014], ["C", 0.1681, 0.1674, 0.6021], ["C", 0.3334, 0.5002, 0.5999], ["C", 0.4996, 0.8332, 0.6006], ["C", 0.5, 0.3327, 0.6012], ["C", 0.6666, 0.6678, 0.6004], ["C", 0.8347, 0.0028, 0.6006], ["C", 0.6664, 0.168, 0.6007], ["C", 0.8318, 0.5007, 0.6009], ["C", 0.9991, 0.8335, 0.6002], ["C", 0.999, 0.3341, 0.6001], ["Si", 0.1659, 0.6662, 0.5582], ["Si", 0.333, 0.9991, 0.5585], ["Si", 0.1673, 0.1669, 0.5586], ["Si", 0.3334, 0.4999, 0.558], ["Si", 0.4997, 0.8331, 0.5581], ["Si", 0.5, 0.333, 0.5585], ["Si", 0.6666, 0.6668, 0.5581], ["Si", 0.8338, 0.0007, 0.558], ["Si", 0.6666, 0.1671, 0.5582], ["Si", 0.8327, 0.4999, 0.5582], ["Si", 0.9997, 0.8332, 0.558], ["Si", 0.9997, 0.3335, 0.558], ["C", 0.1667, 0.5, 0.544], ["C", 0.3333, 0.8333, 0.544], ["C", 0.1667, 1.0, 0.544], ["C", 0.3333, 0.3333, 0.544], ["C", 0.5, 0.6667, 0.544], ["C", 0.5, 0.1667, 0.544], ["C", 0.6667, 0.5, 0.544], ["C", 0.8333, 0.8333, 0.544], ["C", 0.6667, 1.0, 0.544], ["C", 0.8333, 0.3333, 0.544], ["C", 0.0, 0.6667, 0.544], ["C", 0.0, 0.1667, 0.544], ["Si", 0.1667, 0.5, 0.5016], ["Si", 0.3333, 0.8333, 0.5016], ["Si", 0.1667, 1.0, 0.5016], ["Si", 0.3333, 0.3333, 0.5016], ["Si", 0.5, 0.6667, 0.5016], ["Si", 0.5, 0.1667, 0.5016], ["Si", 0.6667, 0.5, 0.5016], ["Si", 0.8333, 0.8333, 0.5016], ["Si", 0.6667, 1.0, 0.5016], ["Si", 0.8333, 0.3333, 0.5016], ["Si", 0.0, 0.6667, 0.5016], ["Si", 0.0, 0.1667, 0.5016], ["C", 0.1667, 0.6667, 0.4874], ["C", 0.3333, 0.0, 0.4874], ["C", 0.1667, 0.1667, 0.4874], ["C", 0.3333, 0.5, 0.4874], ["C", 0.5, 0.8333, 0.4874], ["C", 0.5, 0.3333, 0.4874], ["C", 0.6667, 0.6667, 0.4874], ["C", 0.8333, 0.0, 0.4874], ["C", 0.6667, 0.1667, 0.4874], ["C", 0.8333, 0.5, 0.4874], ["C", 0.0, 0.8333, 0.4874], ["C", 0.0, 0.3333, 0.4874], ["Si", 0.1667, 0.6667, 0.4451], ["Si", 0.3333, 0.0, 0.4451], ["Si", 0.1667, 0.1667, 0.4451], ["Si", 0.3333, 0.5, 0.4451], ["Si", 0.5, 0.8333, 0.4451], ["Si", 0.5, 0.3333, 0.4451], ["Si", 0.6667, 0.6667, 0.4451], ["Si", 0.8333, 0.0, 0.4451], ["Si", 0.6667, 0.1667, 0.4451], ["Si", 0.8333, 0.5, 0.4451], ["Si", 0.0, 0.8333, 0.4451], ["Si", 0.0, 0.3333, 0.4451], ["C", 1.0, 0.5, 0.4311], ["C", 0.1667, 0.8333, 0.4311], ["C", 0.0, 0.0, 0.4311], ["C", 0.1667, 0.3333, 0.4311], ["C", 0.3333, 0.6667, 0.4311], ["C", 0.3333, 0.1667, 0.4311], ["C", 0.5, 0.5, 0.4311], ["C", 0.6667, 0.8333, 0.4311], ["C", 0.5, 1.0, 0.4311], ["C", 0.6667, 0.3333, 0.4311], ["C", 0.8333, 0.6667, 0.4311], ["C", 0.8333, 0.1667, 0.4311], ["Si", 1.0, 0.5, 0.3887], ["Si", 0.1667, 0.8333, 0.3887], ["Si", 0.0, 0.0, 0.3887], ["Si", 0.1667, 0.3333, 0.3887], ["Si", 0.3333, 0.6667, 0.3887], ["Si", 0.3333, 0.1667, 0.3887], ["Si", 0.5, 0.5, 0.3887], ["Si", 0.6667, 0.8333, 0.3887], ["Si", 0.5, 1.0, 0.3887], ["Si", 0.6667, 0.3333, 0.3887], ["Si", 0.8333, 0.6667, 0.3887], ["Si", 0.8333, 0.1667, 0.3887], ["C", 0.1667, 0.6667, 0.3745], ["C", 0.3333, 0.0, 0.3745], ["C", 0.1667, 0.1667, 0.3745], ["C", 0.3333, 0.5, 0.3745], ["C", 0.5, 0.8333, 0.3745], ["C", 0.5, 0.3333, 0.3745], ["C", 0.6667, 0.6667, 0.3745], ["C", 0.8333, 0.0, 0.3745], ["C", 0.6667, 0.1667, 0.3745], ["C", 0.8333, 0.5, 0.3745], ["C", 0.0, 0.8333, 0.3745], ["C", 0.0, 0.3333, 0.3745], ["H", 0.1667, 0.6667, 0.3505], ["H", 0.3333, 0.0, 0.3505], ["H", 0.1667, 0.1667, 0.3505], ["H", 0.3333, 0.5, 0.3505], ["H", 0.5, 0.8333, 0.3505], ["H", 0.5, 0.3333, 0.3505], ["H", 0.6667, 0.6667, 0.3505], ["H", 0.8333, 0.0, 0.3505], ["H", 0.6667, 0.1667, 0.3505], ["H", 0.8333, 0.5, 0.3505], ["H", 0.0, 0.8333, 0.3505], ["H", 0.0, 0.3333, 0.3505], ["Si", 0.9995, 0.4982, 0.0014], ["Si", 0.1652, 0.8303, 0.0023], ["Si", 0.9994, 0.9989, 0.9989], ["Si", 0.1691, 0.3317, 0.996], ["Si", 0.3307, 0.666, 0.9997], ["Si", 0.3335, 0.164, 0.9998], ["Si", 0.4997, 0.4987, 0.0003], ["Si", 0.6705, 0.8345, 0.9993], ["Si", 0.5002, 0.9999, 0.0011], ["Si", 0.6653, 0.3339, 0.9998], ["Si", 0.8337, 0.6658, 0.0019], ["Si", 0.8338, 0.1664, 0.9982], ["C", 0.1656, 0.6647, 0.0152], ["C", 0.3327, 0.9972, 0.0147], ["C", 0.166, 0.1657, 0.0127], ["C", 0.3326, 0.4993, 0.0126], ["C", 0.5015, 0.8323, 0.0132], ["C", 0.4994, 0.3325, 0.0142], ["C", 0.6667, 0.6663, 0.014], ["C", 0.8347, 0.0008, 0.0136], ["C", 0.6669, 0.1675, 0.0133], ["C", 0.8326, 0.4986, 0.0146], ["C", 0.9998, 0.8335, 0.0143], ["C", 0.0024, 0.3322, 0.0126], ["Si", 0.1665, 0.666, 0.0569], ["Si", 0.3331, 0.9995, 0.0567], ["Si", 0.166, 0.1668, 0.0555], ["Si", 0.3326, 0.4993, 0.0556], ["Si", 0.5005, 0.8329, 0.056], ["Si", 0.4998, 0.3331, 0.0563], ["Si", 0.6665, 0.6666, 0.0564], ["Si", 0.8338, 0.0005, 0.0559], ["Si", 0.6668, 0.1669, 0.056], ["Si", 0.8328, 0.4994, 0.0567], ["Si", 0.0, 0.8338, 0.0567], ["Si", 0.001, 0.3327, 0.0556], ["C", 0.1667, 0.5, 0.0705], ["C", 0.3333, 0.8333, 0.0705], ["C", 0.1667, 1.0, 0.0705], ["C", 0.3333, 0.3333, 0.0705], ["C", 0.5, 0.6667, 0.0705], ["C", 0.5, 0.1667, 0.0705], ["C", 0.6667, 0.5, 0.0705], ["C", 0.8333, 0.8333, 0.0705], ["C", 0.6667, 1.0, 0.0705], ["C", 0.8333, 0.3333, 0.0705], ["C", 0.0, 0.6667, 0.0705], ["C", 0.0, 0.1667, 0.0705], ["Si", 0.1667, 0.5, 0.1129], ["Si", 0.3333, 0.8333, 0.1129], ["Si", 0.1667, 1.0, 0.1129], ["Si", 0.3333, 0.3333, 0.1129], ["Si", 0.5, 0.6667, 0.1129], ["Si", 0.5, 0.1667, 0.1129], ["Si", 0.6667, 0.5, 0.1129], ["Si", 0.8333, 0.8333, 0.1129], ["Si", 0.6667, 1.0, 0.1129], ["Si", 0.8333, 0.3333, 0.1129], ["Si", 0.0, 0.6667, 0.1129], ["Si", 0.0, 0.1667, 0.1129], ["C", 0.1667, 0.6667, 0.1271], ["C", 0.3333, 0.0, 0.1271], ["C", 0.1667, 0.1667, 0.1271], ["C", 0.3333, 0.5, 0.1271], ["C", 0.5, 0.8333, 0.1271], ["C", 0.5, 0.3333, 0.1271], ["C", 0.6667, 0.6667, 0.1271], ["C", 0.8333, 0.0, 0.1271], ["C", 0.6667, 0.1667, 0.1271], ["C", 0.8333, 0.5, 0.1271], ["C", 0.0, 0.8333, 0.1271], ["C", 0.0, 0.3333, 0.1271], ["Si", 0.1667, 0.6667, 0.1694], ["Si", 0.3333, 0.0, 0.1694], ["Si", 0.1667, 0.1667, 0.1694], ["Si", 0.3333, 0.5, 0.1694], ["Si", 0.5, 0.8333, 0.1694], ["Si", 0.5, 0.3333, 0.1694], ["Si", 0.6667, 0.6667, 0.1694], ["Si", 0.8333, 0.0, 0.1694], ["Si", 0.6667, 0.1667, 0.1694], ["Si", 0.8333, 0.5, 0.1694], ["Si", 0.0, 0.8333, 0.1694], ["Si", 0.0, 0.3333, 0.1694], ["C", 1.0, 0.5, 0.1834], ["C", 0.1667, 0.8333, 0.1834], ["C", 0.0, 0.0, 0.1834], ["C", 0.1667, 0.3333, 0.1834], ["C", 0.3333, 0.6667, 0.1834], ["C", 0.3333, 0.1667, 0.1834], ["C", 0.5, 0.5, 0.1834], ["C", 0.6667, 0.8333, 0.1834], ["C", 0.5, 1.0, 0.1834], ["C", 0.6667, 0.3333, 0.1834], ["C", 0.8333, 0.6667, 0.1834], ["C", 0.8333, 0.1667, 0.1834], ["Si", 1.0, 0.5, 0.2258], ["Si", 0.1667, 0.8333, 0.2258], ["Si", 0.0, 0.0, 0.2258], ["Si", 0.1667, 0.3333, 0.2258], ["Si", 0.3333, 0.6667, 0.2258], ["Si", 0.3333, 0.1667, 0.2258], ["Si", 0.5, 0.5, 0.2258], ["Si", 0.6667, 0.8333, 0.2258], ["Si", 0.5, 1.0, 0.2258], ["Si", 0.6667, 0.3333, 0.2258], ["Si", 0.8333, 0.6667, 0.2258], ["Si", 0.8333, 0.1667, 0.2258], ["C", 0.1667, 0.6667, 0.24], ["C", 0.3333, 0.0, 0.24], ["C", 0.1667, 0.1667, 0.24], ["C", 0.3333, 0.5, 0.24], ["C", 0.5, 0.8333, 0.24], ["C", 0.5, 0.3333, 0.24], ["C", 0.6667, 0.6667, 0.24], ["C", 0.8333, 0.0, 0.24], ["C", 0.6667, 0.1667, 0.24], ["C", 0.8333, 0.5, 0.24], ["C", 0.0, 0.8333, 0.24], ["C", 0.0, 0.3333, 0.24], ["H", 0.1667, 0.6667, 0.264], ["H", 0.3333, 0.0, 0.264], ["H", 0.1667, 0.1667, 0.264], ["H", 0.3333, 0.5, 0.264], ["H", 0.5, 0.8333, 0.264], ["H", 0.5, 0.3333, 0.264], ["H", 0.6667, 0.6667, 0.264], ["H", 0.8333, 0.0, 0.264], ["H", 0.6667, 0.1667, 0.264], ["H", 0.8333, 0.5, 0.264], ["H", 0.0, 0.8333, 0.264], ["H", 0.0, 0.3333, 0.264], ["Pr", 0.2475, 0.5013, 0.9178], ["O", 0.8369, 0.6761, 0.6515], ["O", 0.6383, 0.9751, 0.7565], ["O", 0.14, 0.8192, 0.652], ["O", 0.0367, 0.5801, 0.8465], ["Pr", 0.3674, 0.7819, 0.7424], ["O", 0.6829, 0.6621, 0.9163], ["O", 0.1592, 0.8152, 0.9645], ["O", 0.3079, 0.465, 0.7013], ["Ta", 0.4749, 0.139, 0.6824], ["O", 0.2613, 0.3199, 0.8873], ["O", 0.6688, 0.2744, 0.7707], ["O", 0.9806, 0.8427, 0.7727], ["O", 0.1806, 0.3316, 0.9591], ["Ta", 0.7332, 0.1302, 0.7823], ["O", 0.9863, 0.8077, 0.9164], ["O", 0.0074, 0.3568, 0.6973], ["O", 0.3513, 0.4327, 0.824], ["O", 0.1467, 0.1379, 0.8127], ["O", 0.7979, 0.5387, 0.79], ["O", 0.3563, 0.9671, 0.7716], ["O", 0.8202, 0.4492, 0.7151], ["O", 0.6767, 0.3361, 0.6533], ["Ta", 0.2039, 0.5281, 0.681], ["O", 0.0071, 0.3806, 0.8967], ["O", 0.8294, 0.1669, 0.9623], ["O", 0.4451, 0.3476, 0.772], ["O", 0.8592, 0.0596, 0.7943], ["Ta", 0.5177, 0.5993, 0.8423], ["Pr", 0.3029, 0.1263, 0.748], ["Ta", 0.9822, 0.7197, 0.8004], ["Ta", 0.3354, 0.8567, 0.9391], ["O", 0.4853, 0.991, 0.9637], ["Ta", 0.8592, 0.4372, 0.7595], ["O", 0.6494, 0.039, 0.8903], ["Ta", 0.5226, 0.8593, 0.877], ["O", 0.9015, 0.2841, 0.7553], ["O", 0.1603, 0.3486, 0.6507], ["Pr", 0.0969, 0.1908, 0.6938], ["O", 0.8628, 0.9726, 0.9028], ["Pr", 0.2057, 0.1346, 0.9244], ["O", 0.5177, 0.0088, 0.652], ["Pr", 0.628, 0.5433, 0.6923], ["O", 0.304, 0.9681, 0.9118], ["O", 0.1282, 0.988, 0.703], ["Pr", 0.6415, 0.3372, 0.8257], ["O", 0.3833, 0.8836, 0.8556], ["Pr", 0.101, 0.3035, 0.7877], ["O", 0.8405, 0.0218, 0.7024], ["Ta", 0.8282, 0.8459, 0.9329], ["Ta", 0.3872, 0.9158, 0.8105], ["O", 0.1127, 0.1725, 0.7454], ["O", 0.0434, 0.265, 0.8438], ["O", 0.0403, 0.5982, 0.771], ["O", 0.995, 0.5098, 0.9643], ["Pr", 0.8139, 0.8881, 0.7477], ["Ta", 0.2552, 0.2303, 0.8481], ["O", 0.6689, 0.3481, 0.9627], ["Ta", 0.6272, 0.4734, 0.9342], ["O", 0.6151, 0.5133, 0.8546], ["O", 0.4819, 0.2865, 0.7061], ["Pr", 0.7714, 0.2455, 0.9211], ["Ta", 0.6729, 0.9772, 0.6804], ["O", 0.924, 0.7781, 0.8351], ["O", 0.5004, 0.3284, 0.912], ["O", 0.13, 0.046, 0.8695], ["O", 0.508, 0.4968, 0.9634], ["O", 0.3365, 0.1539, 0.9642], ["O", 0.1801, 0.8348, 0.8165], ["O", 0.8759, 0.3296, 0.8099], ["O", 0.4072, 0.6281, 0.8726], ["O", 0.5982, 0.6622, 0.8017], ["O", 0.5913, 0.0759, 0.8144], ["O", 0.1513, 0.6783, 0.9142], ["O", 0.4034, 0.1926, 0.8411], ["O", 0.9921, 0.984, 0.9616], ["O", 0.6451, 0.8221, 0.8508], ["O", 0.3782, 0.9973, 0.7093], ["O", 0.8408, 0.6681, 0.9643], ["O", 0.3052, 0.5292, 0.7642], ["Ta", 0.8412, 0.3447, 0.6811], ["O", 0.4402, 0.7893, 0.9156], ["O", 0.859, 0.7544, 0.7065], ["Ta", 0.9588, 0.3844, 0.8547], ["O", 0.7661, 0.31, 0.8653], ["O", 0.5401, 0.8365, 0.7036], ["O", 0.5037, 0.5042, 0.6506], ["Pr", 0.9069, 0.9917, 0.8451], ["Ta", 0.9847, 0.6432, 0.9368], ["O", 0.4038, 0.7678, 0.7978], ["O", 0.1914, 0.6556, 0.7066], ["O", 0.6749, 0.8519, 0.6502], ["Ta", 0.4767, 0.5332, 0.7716], ["O", 0.3158, 0.6743, 0.9632], ["O", 0.5988, 0.6398, 0.7396], ["O", 0.8205, 0.501, 0.9167], ["O", 0.3241, 0.6593, 0.6503], ["O", 0.3478, 0.1522, 0.6523], ["Pr", 0.1323, 0.8207, 0.8703], ["O", 0.9847, 0.4871, 0.6518], ["Ta", 0.004, 0.844, 0.6769], ["O", 0.8294, 0.1758, 0.6518], ["O", 0.6912, 0.8386, 0.9626], ["O", 0.6724, 0.1629, 0.6961], ["O", 0.9959, 0.9891, 0.6519]]}, "definitions": "The barrier for holes is the channel's valence edge less the insulator's, and that for electrons is the insulator's conduction edge less the channel's. By our own rule, the glass's valence edge passes over one filled level for every 20 anions, which in oxides usually puts it 0.2 to 0.7 eV under the highest, and with nitrogen can put it further. Its conduction edge passes over up to as many empty levels that are spread over fewer than ten atoms.", "notes_on_the_results": {"known_limit": "Against 12 measured cases on GaN and SiC, ten of this method's conduction edges were within about 0.8 eV, as often high as low. MgO's was about 3 eV too low, and that of an oxide of Al and Ti 1.5 eV too high. So a change in the barrier for electrons between insulators was no better than predicting none. Where our DFT code holds a lanthanide's 4f shell in the core, it uses pslibrary's PAW files with an added f projector. That projector was set by agreement with VASP, so a repeat in VASP isn't wholly independent. "}, "run_times": ["r²SCAN and HSE06 on the channel's crystal in our DFT code (8 atoms): 8 s on 16 vCPUs (Intel Xeon).", "melt, quench and vibrations of the glass with PET-MAD, 6 runs (93 atoms): 1,239 to 1,942 s each on 4 vCPUs (AMD EPYC).", "r²SCAN relaxation of the glass in our DFT code, 6 runs (93 atoms): 182 to 461 s each on 16 vCPUs (AMD EPYC).", "levels of the glass in our DFT code, once with HSE06 and twice with dielectric-dependent PBE0, 6 runs (93 atoms): 188 to 237 s each on 16 vCPUs (AMD EPYC).", "melt and quench of the insulator on the channel with PET-MAD, 10 runs (273 atoms): 677 to 1,231 s each on 16 vCPUs (AMD EPYC, Intel Xeon).", "r²SCAN relaxation of the stack in our DFT code, 10 runs (369 atoms): 244 to 785 s each on 16 vCPUs (AMD EPYC, Intel Xeon)."]}